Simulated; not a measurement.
{"formula": "BaYCuTeS2", "space_group": "Cmcm", "property": "relaxed structure and formation energy", "method": {"name": "r²SCAN+rVV10", "program": "dft", "known_error": "On compounds with a large volume per atom in our tests, it missed measured formation enthalpies by 0.06 eV per atom and volumes by 1.7% on average. Its competing phases and elements may have used any of our builds. Put on one zero, their energies agreed within 0.13 meV per atom in nine of ten, but about one magnetic run in fifty ended in another state."}, "notes": ["A learned potential took the relaxation's first steps, and DFT finished it. No distortion of lower symmetry was looked for, except any that an order of spins or orbitals brings, so the crystal may be unstable against one.", "The values with spin–orbit coupling rest on a further run, with no atom moved. All the others leave it out.", "The hull is built from a list of measured and predicted phases of these elements, in the same method. Most of those were relaxed by a learned potential and then loosely by DFT, which in a few left the potential's cell as it was.", "In our tests the cohesive energies of 22 transition metals missed by 0.4 eV per atom on average, and a compound carries its elements' errors in proportion.", "Our list of phases has no other structure of this formula, so none was compared.", "r²SCAN+rVV10 puts Cu's and Ag's filled d levels too high, so such a compound's gap is typically 0.6 to 1.1 eV too narrow, and can close."], "caution": "Some of these results are doubtful; see the notes after them.", "values": {"formation_energy_eV_per_atom": -1.77, "energy_above_hull_meV_per_atom": 66, "cohesive_energy_eV_per_atom": 5.0, "band_gap_eV": 0.9, "gap_is_direct": false, "least_direct_gap_eV": 0.97, "density_g_per_cm3": 4.95, "volume_Å3_per_atom": 26.9, "magnetic_order": "none", "formation_energy_with_spin_orbit_eV_per_atom": -1.767, "band_gap_with_spin_orbit_eV": 0.85, "least_direct_gap_with_spin_orbit_eV": 0.91, "dimensions_of_bonding": 3, "is_polar": false, "nearest_neighbours_Å": {"Cu–S": 2.33, "Cu–Te": 2.62, "Y–S": 2.77, "Ba–S": 3.17}, "neighbours": {"Ba": "4 S at 3.17 Å and 2 Te at 3.42 Å [BaS₄Te₂ trigonal prism]", "Y": "4 S at 2.77 Å and 2 Te at 3.03 Å [YS₄Te₂ octahedron, angles 85 to 95°]", "Cu": "2 S at 2.33 Å (110° apart) and 2 Te at 2.62 Å [CuS₂Te₂ tetrahedron, angles 103 to 111°]", "Te": "2 Cu at 2.62 Å (103° apart), 2 Y at 3.03 Å and 2 Ba at 3.42 Å", "S": "1 Cu at 2.33 Å, 2 Y at 2.77 Å and 2 Ba at 3.17 Å"}, "shortest_distances_of_other_pairs_Å": {"Y–Cu": 3.44, "Ba–Cu": 3.48}, "lowest_mixture_of_other_formulas": [{"formula": "BaYCuS3", "space_group": "Cmcm", "share_of_atoms": 0.667, "formation_energy_eV_per_atom": -2.012, "structure_is_from": "the Materials Project"}, {"formula": "BaYCuTe3", "space_group": "Cmcm", "share_of_atoms": 0.333, "formation_energy_eV_per_atom": -1.482, "structure_is_from": "the Materials Project"}], "energy_above_that_mixture_meV_per_atom": 66}, "structure": {"cell": {"a": 4.093, "b": 14.381, "c": 10.97}, "sites": [["Ba", "4c", 0, 0.2197, 0.25], ["Y", "4a", 0, 0, 0], ["Cu", "4c", 0, 0.5239, 0.25], ["Te", "4c", 0, 0.9099, 0.25], ["S", "8f", 0, 0.3838, 0.5758]], "relaxed_in": "r²SCAN+rVV10", "before_relaxation": {"source": "a calculated one from the Open Quantum Materials Database", "space_group": "Cmcm", "cell": {"a": 4.095, "b": 14.705, "c": 10.978}, "sites": [["Ba", "4c", 0, 0.2175, 0.25], ["Y", "4a", 0, 0, 0], ["Cu", "4c", 0, 0.5222, 0.25], ["Te", "4c", 0, 0.9079, 0.25], ["S", "8f", 0, 0.3858, 0.576]]}}, "notes_on_the_results": {"notes": ["In a separate calculation of its elastic constants at 0 K, a strain lowered the structure's energy, so it came out mechanically unstable. These values are for it undistorted.", "Through its 2 Te and 4 S, Ba shares faces with 2 Ba, edges with 2 Y and 3 Cu, and corners with 8 Y and 2 Cu. Through its 2 Te and 4 S, Y shares edges with 2 Ba, 2 Y and 4 Cu, and corners with 8 Ba and 2 Y (Y–Te–Y 129°). Through its 2 Te and 2 S, Cu shares edges with 3 Ba and 4 Y, and corners with 2 Ba and 2 Cu (Cu–Te–Cu 103°).", "The formation energy is relative to bcc Ba, hcp Y (ferromagnetic in r²SCAN+rVV10, unlike the real metal; the moments lower that metal by about 40 meV per Y atom), fcc Cu, trigonal Te and orthorhombic S₈.", "No moments survive from a start with parallel spins.", "The band gap is indirect, from Γ to the zone-boundary point k = (0, 1, 0). The least direct gap lies at the zone-boundary point k = (0, 1, 0). Here k is in the reciprocal axes of the conventional cell."]}, "run_times": {"relaxation_and_ground_state": ["The learned potential PET-MAD, first guess at the structure, which DFT may not use (12 atoms): 14 s on 4 vCPUs (AMD EPYC).", "r²SCAN+rVV10 single point, 4 runs (12 atoms): from 17 s (48 k-points) to 36 s (160 k-points) on 4 vCPUs (AMD EPYC), summing to 1.9 min.", "r²SCAN+rVV10 relaxation (12 atoms, 81 k-points, 6 steps): 17 s on 16 vCPUs (AMD EPYC).", "r²SCAN+rVV10 single point with band energies (12 atoms, 80 k-points, bands at 99 k-points): 20 s on 16 vCPUs (AMD EPYC).", "r²SCAN+rVV10 single point with band energies (12 atoms, 80 k-points, bands at 8 k-points): 25 s on 4 vCPUs (AMD EPYC).", "r²SCAN+rVV10+SOC single point with band energies (12 atoms, 48 k-points, bands at 11 k-points): 17 s on 16 vCPUs (AMD EPYC).", "Together these used 25 vCPU-minutes."]}}